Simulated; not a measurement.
{"formula": "CoInGa2O6", "space_group": "C2/c", "property": "infrared spectrum", "method": {"name": "r²SCAN+U (U = 2.3 eV on Co), from the harmonic vibrations at Γ and the Born charges, with those charges from Berry phases, and with the electronic permittivity in HSE06", "program": "dft", "known_error": "In our tests of r²SCAN on 200 measured infrared and Raman lines of 41 crystals, half of the frequencies were within 1.6% and nine in ten within 7%, soft ones worst, but no intensity was compared with a measurement; none of those tests was on a magnet."}, "notes": ["In our tests HSE06's electronic permittivity was 5% below the measured one in MnO, and 7 to 25% below PBEsol+U's in four oxides.", "By symmetry, the optical modes are 14Ag + 16Bg, seen in Raman spectra alone; and 13Au + 14Bu, seen in infrared spectra alone.", "Only a few kinds of bond are examined in naming a mode's motion, so it may also stretch others.", "The magnetic order has less symmetry than the atoms, and the modes are averaged over its domains, so any splitting that it causes is left out.", "The lines are at their harmonic, transverse frequencies. Stability away from Γ wasn't calculated. Intensities are areas, averaged over directions and for a mole of the formula as it's written. A relative one has the largest as 100, and is null where symmetry forbids the line. Brackets give the direction of the field that is absorbed. Only the main shares of the kinetic energy are given.", "The remaining notes are on the crystal's structure and ground state.", "In our tests on oxides, the gap in r²SCAN with a U missed measured ones by 0.5 eV on average, and was about as often too wide as too narrow.", "r²SCAN+U can choose the wrong magnetic order, or give one to a crystal that really has none."], "values": {"infrared_active_lines": 27, "strongest_line_cm-1": 593, "its_intensity_km_per_mol": 1267, "total_intensity_km_per_mol": 7429, "highest_polar_longitudinal_frequency_cm-1": 768, "lines": [{"frequency_cm-1": 80, "symmetry": "Bg", "relative_intensity": null, "raman_active": true, "kinetic_energy": "In 67%, Ga 20%"}, {"frequency_cm-1": 117, "symmetry": "Bu (⊥ b)", "relative_intensity": 3, "raman_active": false, "kinetic_energy": "In 44%, Co 22%, Ga 17%"}, {"frequency_cm-1": 118, "symmetry": "Bg", "relative_intensity": null, "raman_active": true, "kinetic_energy": "Ga 49%, In 20%, Co 18%"}, {"frequency_cm-1": 125, "symmetry": "Ag", "relative_intensity": null, "raman_active": true, "kinetic_energy": "Ga 78%, O 19%"}, {"frequency_cm-1": 137, "symmetry": "Ag", "relative_intensity": null, "raman_active": true, "kinetic_energy": "In 50%, Ga 30%, O 17%"}, {"frequency_cm-1": 141, "symmetry": "Bu (⊥ b)", "relative_intensity": 2, "raman_active": false, "kinetic_energy": "In 46%, Ga 40%"}, {"frequency_cm-1": 154, "symmetry": "Ag", "relative_intensity": null, "raman_active": true, "kinetic_energy": "Co 47%, Ga 43%"}, {"frequency_cm-1": 155, "symmetry": "Au (∥ b)", "relative_intensity": 0, "raman_active": false, "kinetic_energy": "Ga 46%, In 38%"}, {"frequency_cm-1": 160, "symmetry": "Bg", "relative_intensity": null, "raman_active": true, "kinetic_energy": "Co 61%, In 18%"}, {"frequency_cm-1": 173, "symmetry": "Bg", "relative_intensity": null, "raman_active": true, "kinetic_energy": "Ga 47%, O 28%, In 22%"}, {"frequency_cm-1": 186, "symmetry": "Bg", "relative_intensity": null, "raman_active": true, "kinetic_energy": "Ga 34%, Co 33%, O 30%"}, {"frequency_cm-1": 194, "symmetry": "Bu (⊥ b)", "relative_intensity": 6, "raman_active": false, "kinetic_energy": "Ga 44%, O 43%"}, {"frequency_cm-1": 211, "symmetry": "Au (∥ b)", "relative_intensity": 13, "raman_active": false, "kinetic_energy": "Co 66%, Ga 24%"}, {"frequency_cm-1": 222, "symmetry": "Ag", "relative_intensity": null, "raman_active": true, "kinetic_energy": "O 51%, In 28%"}, {"frequency_cm-1": 222, "symmetry": "Au (∥ b)", "relative_intensity": 0, "raman_active": false, "kinetic_energy": "O 72%, Ga 24%"}, {"frequency_cm-1": 223, "symmetry": "Bu (⊥ b)", "relative_intensity": 33, "raman_active": false, "kinetic_energy": "O 56%, Co 26%, Ga 16%"}, {"frequency_cm-1": 234, "symmetry": "Bg", "relative_intensity": null, "raman_active": true, "kinetic_energy": "In 40%, Ga 29%, O 24%"}, {"frequency_cm-1": 243, "symmetry": "Ag", "relative_intensity": null, "raman_active": true, "kinetic_energy": "Ga 47%, Co 34%, O 16%"}, {"frequency_cm-1": 246, "symmetry": "Bu (⊥ b)", "relative_intensity": 4, "raman_active": false, "kinetic_energy": "O 38%, Co 37%, Ga 24%"}, {"frequency_cm-1": 250, "symmetry": "Au (∥ b)", "relative_intensity": 0, "raman_active": false, "kinetic_energy": "Ga 52%, O 33%"}, {"frequency_cm-1": 266, "symmetry": "Bu (⊥ b)", "relative_intensity": 17, "raman_active": false, "kinetic_energy": "Co 40%, O 25%, Ga 23%"}, {"frequency_cm-1": 279, "symmetry": "Au (∥ b)", "relative_intensity": 0, "raman_active": false, "kinetic_energy": "Ga 63%, O 23%"}, {"frequency_cm-1": 284, "symmetry": "Bg", "relative_intensity": null, "raman_active": true, "kinetic_energy": "O 46%, Ga 32%, Co 15%"}, {"frequency_cm-1": 288, "symmetry": "Bg", "relative_intensity": null, "raman_active": true, "kinetic_energy": "O 82%"}, {"frequency_cm-1": 295, "symmetry": "Ag", "relative_intensity": null, "raman_active": true, "kinetic_energy": "O 43%, Ga 43%"}, {"frequency_cm-1": 318, "symmetry": "Au (∥ b)", "relative_intensity": 15, "raman_active": false, "kinetic_energy": "O 78%, Ga 17%"}, {"frequency_cm-1": 341, "symmetry": "Bu (⊥ b)", "relative_intensity": 33, "raman_active": false, "kinetic_energy": "O 52%, Ga 21%"}, {"frequency_cm-1": 355, "symmetry": "Au (∥ b)", "relative_intensity": 63, "raman_active": false, "kinetic_energy": "O 84%"}, {"frequency_cm-1": 356, "symmetry": "Bg", "relative_intensity": null, "raman_active": true, "kinetic_energy": "O 43%, Co 22%, Ga 20%"}, {"frequency_cm-1": 360, "symmetry": "Ag", "relative_intensity": null, "raman_active": true, "kinetic_energy": "O 98%"}, {"frequency_cm-1": 361, "symmetry": "Bu (⊥ b)", "relative_intensity": 14, "raman_active": false, "kinetic_energy": "O 77%"}, {"frequency_cm-1": 380, "symmetry": "Ag", "relative_intensity": null, "raman_active": true, "kinetic_energy": "O 88%"}, {"frequency_cm-1": 388, "symmetry": "Bg", "relative_intensity": null, "raman_active": true, "kinetic_energy": "O 78%"}, {"frequency_cm-1": 392, "symmetry": "Bu (⊥ b)", "relative_intensity": 42, "raman_active": false, "kinetic_energy": "O 87%"}, {"frequency_cm-1": 401, "symmetry": "Ag", "relative_intensity": null, "raman_active": true, "kinetic_energy": "O 96%"}, {"frequency_cm-1": 428, "symmetry": "Bg", "relative_intensity": null, "raman_active": true, "kinetic_energy": "O 79%"}, {"frequency_cm-1": 434, "symmetry": "Au (∥ b)", "relative_intensity": 31, "raman_active": false, "kinetic_energy": "O 89%"}, {"frequency_cm-1": 464, "symmetry": "Bu (⊥ b)", "relative_intensity": 67, "raman_active": false, "kinetic_energy": "O 81%", "motion": "stretches Co–O"}, {"frequency_cm-1": 471, "symmetry": "Bg", "relative_intensity": null, "raman_active": true, "kinetic_energy": "O 88%"}, {"frequency_cm-1": 489, "symmetry": "Ag", "relative_intensity": null, "raman_active": true, "kinetic_energy": "O 91%"}, {"frequency_cm-1": 521, "symmetry": "Bu (⊥ b)", "relative_intensity": 77, "raman_active": false, "kinetic_energy": "O 88%", "motion": "stretches Ga–O and Co–O"}, {"frequency_cm-1": 522, "symmetry": "Au (∥ b)", "relative_intensity": 4, "raman_active": false, "kinetic_energy": "O 99%"}, {"frequency_cm-1": 546, "symmetry": "Bg", "relative_intensity": null, "raman_active": true, "kinetic_energy": "O 86%", "motion": "stretches Ga–O and Co–O"}, {"frequency_cm-1": 573, "symmetry": "Ag", "relative_intensity": null, "raman_active": true, "kinetic_energy": "O 93%", "motion": "stretches Co–O and Ga–O"}, {"frequency_cm-1": 593, "symmetry": "Bu (⊥ b)", "relative_intensity": 100, "raman_active": false, "kinetic_energy": "O 89%", "motion": "stretches Ga–O"}, {"frequency_cm-1": 605, "symmetry": "Au (∥ b)", "relative_intensity": 12, "raman_active": false, "kinetic_energy": "O 92%", "motion": "stretches Ga–O"}, {"frequency_cm-1": 611, "symmetry": "Bg", "relative_intensity": null, "raman_active": true, "kinetic_energy": "O 92%", "motion": "stretches Ga–O"}, {"frequency_cm-1": 612, "symmetry": "Au (∥ b)", "relative_intensity": 0, "raman_active": false, "kinetic_energy": "O 93%", "motion": "stretches Ga–O"}, {"frequency_cm-1": 630, "symmetry": "Ag", "relative_intensity": null, "raman_active": true, "kinetic_energy": "O 91%", "motion": "stretches Ga–O"}, {"frequency_cm-1": 642, "symmetry": "Ag", "relative_intensity": null, "raman_active": true, "kinetic_energy": "O 90%", "motion": "stretches Ga–O"}, {"frequency_cm-1": 642, "symmetry": "Bu (⊥ b)", "relative_intensity": 9, "raman_active": false, "kinetic_energy": "O 91%", "motion": "stretches Ga–O"}, {"frequency_cm-1": 658, "symmetry": "Bg", "relative_intensity": null, "raman_active": true, "kinetic_energy": "O 91%", "motion": "stretches Ga–O"}, {"frequency_cm-1": 690, "symmetry": "Au (∥ b)", "relative_intensity": 22, "raman_active": false, "kinetic_energy": "O 91%", "motion": "stretches Ga–O"}, {"frequency_cm-1": 695, "symmetry": "Bu (⊥ b)", "relative_intensity": 18, "raman_active": false, "kinetic_energy": "O 95%", "motion": "stretches Ga–O"}, {"frequency_cm-1": 700, "symmetry": "Au (∥ b)", "relative_intensity": 2, "raman_active": false, "kinetic_energy": "O 98%", "motion": "stretches Ga–O"}, {"frequency_cm-1": 708, "symmetry": "Bg", "relative_intensity": null, "raman_active": true, "kinetic_energy": "O 96%", "motion": "stretches Ga–O"}, {"frequency_cm-1": 724, "symmetry": "Ag", "relative_intensity": null, "raman_active": true, "kinetic_energy": "O 96%", "motion": "stretches Ga–O"}]}, "structure": {"cell": {"a": 9.642, "b": 9.2, "c": 5.286, "beta": 100.14}, "sites": [["Co", "4e", 0, 0.2225, 0.25], ["In", "4e", 0, 0.5932, 0.25], ["Ga", "8f", 0.1867, 0.0895, 0.7958], ["O", "8f", 0.1072, 0.2377, 0.5863], ["O", "8f", 0.1171, 0.4059, 0.1358], ["O", "8f", 0.1358, 0.0814, 0.1183]], "relaxed_in": "r²SCAN+U (U = 2.3 eV on Co)", "starting_structure": "a calculated one from the Alexandria database"}, "ground_state": {"method": "r²SCAN+U", "program": "dft", "energy_above_hull_meV_per_atom": 75, "magnetic_order": "antiferromagnetic", "kind_of_order_is_decided_in_this_method": false}, "notes_on_the_results": {"notes": ["The Born charges, as means over directions and each element's atoms, are 3.65 for Co, 3.34 for In, 3.05 for Ga and −2.18 for O. A line's dipole needn't follow from the mean Born charges, since their principal values run from 2.98 to 4.79 for Co, from 2.60 to 3.75 for In and from −3.45 to −1.28 for O."]}, "run_times": {"this_property": ["r²SCAN+U finite-difference Γ-point phonons with their ground state (40 atoms, 36 k-points, spin-polarised): 70 min on 16 vCPUs (Intel Xeon).", "r²SCAN+U single point with Berry-phase polarisation, 61 runs (40 atoms, 80 k-points, spin-polarised): 47 s to 4.0 min each on 16 vCPUs, summing to 2.5 h.", "HSE06 single point (40 atoms, 12 k-points, spin-polarised): 17 min on 16 vCPUs (Intel Xeon).", "HSE06 DFPT permittivity and Born charges with their ground state (40 atoms, 12 k-points, further k-points of its own for the field's response, spin-polarised): 17 min on 32 vCPUs (Intel Xeon).", "Together these used 73 vCPU-hours."]}}